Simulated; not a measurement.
{"material": "amorphous Si₇₃Mg₂₇ oxide", "family": "silicate glasses and oxynitrides", "design": {"base": "Si", "second": "Mg", "second_percent": 27, "third": null, "third_percent": 0, "fourth": null, "fourth_percent": 0, "nitrogen": 0}, "nominal_atomic_percent": {"Mg": 9.89, "O": 63.37, "Si": 26.74}, "method": "One cell of this glass, which learned potentials quenched from the melt and DFT then relaxed. One cell's values scatter about the glass's. Springs kept the hot anions from pairing. So fast a quench leaves more disorder than a real glass has, and the composition may really crystallise or unmix. VASP then calculated the cells in r²SCAN+rVV10 at one k-point, without spin. A cell counts as relaxed if no force is over 0.15 eV/Å. A learned potential proposes how the ions follow a strain or a field, and directions in which it slides are pinned. That can leave one cell's modulus a fifth too high. The moduli are Voigt's averages, an upper bound. Neighbours are counted within 1.32 times the cation's usual distance to its three nearest anions, and their means are over the cations. The mean bond length averages each kind of bond's median. The formation energy is from the elements' crystals and molecules, whose runs had their own cutoff and k-meshes, with no correction. The electrons' responses are plain r²SCAN's. The spectrum is of independent electrons on a finer mesh, with the empty bands raised by HSE06's shift. Tauc's line is fitted where α is 30,000 to 200,000 per cm, and no gap is given where it ends well below the cells' lowest transitions. The index is at 633 nm, from ε∞ in a finite field, with that spectrum's dispersion.", "check_against_measurements": {"summary": "Against measurements on dense films and bulk glasses of oxides and oxynitrides, this method's mean error, and its root-mean-square error in a change, were: density 1% low and 5% (45 cases); Young's modulus 18% low and 21% (29 cases); index 1% high and 3% (34 cases); dielectric constant κ 3% low and 37% (76 cases); Tauc gap 13% low and 23% (31 cases, and 1 with no value). Over amorphous materials of all sorts, they were 1% high and 2% for 50 bond lengths, and 1% high and 13% for 53 coordination numbers. No formation energy or thermal conductivity was compared.", "properties": {"density": {"bar": "met", "least_change_taken_as_resolved": "12%"}, "Young's modulus": {"bar": "missed, with an error in a change of 21% (23% among films), against a bar of 11% and 64% for predicting no change", "least_change_taken_as_resolved": "26%"}, "refractive index": {"bar": "missed, with an error in a change of 4.1% among films, against a bar of 3.5% and 19% for predicting no change", "least_change_taken_as_resolved": "7%"}, "dielectric constant κ": {"bar": "missed, with an error in a change of 37% (45% among films), against a bar of 15% and 90% for predicting no change", "least_change_taken_as_resolved": "57%"}, "Tauc gap": {"bar": "missed, with an error in a change of 23%, against a bar of 9% and 39% for predicting no change", "least_change_taken_as_resolved": "26%"}, "mean bond length": {"bar": "missed, with an error in a change of 2.7% among films, against a bar of 2% and 22% for predicting no change", "least_change_taken_as_resolved": "4%"}, "mean coordination number": {"bar": "missed, with an error in a change of 13% (15% among films), against a bar of 10% and 69% for predicting no change", "least_change_taken_as_resolved": "17%"}}}, "atoms_in_the_cell": {"Mg": 10, "O": 64, "Si": 27}, "density_g_per_cm3": 2.409, "youngs_modulus_gpa": 68.714, "mean_coordination": 4.054, "mean_bond_length_angstrom": 1.729, "formation_energy_ev_per_atom": -2.945, "static_dielectric_constant": 5.204, "refractive_index": 1.515, "tauc_gap_ev": 6.223, "bulk_modulus_gpa": 43.439, "shear_modulus_gpa": 27.789, "electronic_dielectric_constant": 2.267, "hse06_gap_between_levels_at_gamma_ev": 5.289, "failures": [], "structure_from_the_learned_potential": {"cubic_cell_side_angstrom": 11.216, "positions_angstrom": {"Mg": [[3.601, 11.033, 8.418], [0.964, 8.346, 3.092], [9.865, 8.542, 6.039], [11.024, 6.52, 8.844], [10.328, 9.958, 8.641], [8.195, 1.405, 2.398], [7.781, 10.368, 4.025], [3.917, 3.23, 2.657], [5.304, 8.079, 8.222], [2.677, 2.323, 5.12]], "O": [[6.236, 2.84, 5.867], [5.367, 4.061, 8.013], [6.9, 2.387, 3.312], [7.724, 7.874, 11.012], [4.632, 0.436, 1.467], [4.623, 0.479, 6.998], [7.206, 4.512, 9.897], [10.008, 4.642, 6.203], [2.321, 3.032, 6.839], [9.076, 5.738, 0.161], [2.071, 0.367, 0.955], [10.681, 3.996, 3.754], [6.428, 0.393, 5.021], [10.706, 10.411, 6.816], [2.702, 5.105, 0.59], [2.412, 7.42, 6.46], [1.309, 9.007, 0.528], [1.009, 6.626, 2.213], [11.051, 8.378, 9.578], [8.361, 8.588, 4.611], [8.188, 7.22, 2.277], [9.367, 0.327, 3.721], [9.782, 0.953, 9.319], [7.446, 4.994, 6.781], [4.786, 4.343, 10.517], [0.862, 5.737, 5.127], [8.96, 1.389, 0.693], [7.156, 10.958, 2.285], [8.479, 10.331, 10.513], [2.039, 10.186, 6.471], [8.896, 2.986, 7.83], [6.895, 6.307, 4.248], [3.713, 9.093, 7.998], [8.812, 8.986, 7.758], [6.593, 9.303, 9.151], [3.424, 2.593, 0.657], [3.682, 0.556, 10.105], [10.944, 10.903, 11.065], [2.036, 3.19, 3.425], [0.504, 4.138, 1.372], [5.945, 9.732, 0.365], [5.058, 5.243, 5.623], [5.28, 9.452, 2.978], [0.24, 2.893, 8.429], [0.195, 10.418, 2.406], [2.419, 3.672, 9.529], [1.271, 5.335, 7.817], [0.636, 6.392, 10.879], [11.198, 1.8, 2.54], [5.049, 4.678, 3.005], [11.029, 7.241, 7.025], [2.685, 9.064, 3.117], [7.33, 0.164, 7.558], [4.369, 2.015, 4.189], [5.578, 6.473, 9.044], [9.323, 5.434, 8.679], [4.116, 9.072, 5.334], [9.597, 6.397, 4.342], [0.704, 0.446, 4.713], [10.142, 8.057, 0.854], [9.65, 3.44, 10.263], [6.292, 9.443, 6.687], [0.207, 9.021, 4.805], [4.423, 7.084, 3.756]], "Si": [[1.215, 5.582, 1.063], [0.218, 7.996, 11.087], [4.06, 8.655, 3.735], [0.568, 3.299, 2.77], [0.608, 10.32, 5.687], [10.574, 5.196, 4.792], [5.718, 10.481, 1.805], [8.771, 7.197, 0.809], [1.132, 6.455, 6.55], [3.498, 0.923, 0.398], [0.884, 10.535, 0.935], [3.065, 8.912, 6.531], [7.458, 9.773, 7.811], [5.337, 5.789, 4.068], [9.469, 0.384, 10.865], [10.919, 0.453, 3.391], [7.191, 9.343, 10.674], [5.973, 4.274, 6.536], [9.985, 2.529, 8.947], [5.96, 1.99, 4.498], [6.007, 11.154, 6.535], [1.637, 3.686, 8.088], [8.868, 4.518, 7.304], [3.294, 3.928, 10.864], [8.745, 4.769, 10.14], [8.202, 7.142, 3.894], [5.716, 4.938, 9.343]]}}, "structure_relaxed_by_dft": {"cubic_cell_side_angstrom": 11.176, "positions_angstrom": {"Mg": [[3.514, 11.019, 8.337], [0.928, 8.28, 3.135], [9.826, 8.527, 6.019], [10.995, 6.51, 8.805], [10.224, 9.928, 8.619], [8.196, 1.414, 2.393], [7.755, 10.342, 4.02], [3.872, 3.232, 2.648], [5.259, 8.002, 8.226], [2.677, 2.239, 5.084]], "O": [[6.18, 2.85, 5.839], [5.35, 4.007, 8.03], [6.92, 2.416, 3.308], [7.748, 7.809, 10.905], [4.673, 0.456, 1.38], [4.557, 0.5, 6.925], [7.221, 4.443, 9.888], [9.965, 4.652, 6.167], [2.369, 3.014, 6.787], [9.071, 5.679, 0.211], [2.093, 0.346, 1.026], [10.629, 3.957, 3.728], [6.407, 0.408, 4.989], [10.63, 10.432, 6.817], [2.697, 5.101, 0.597], [2.413, 7.415, 6.413], [1.326, 8.972, 0.501], [0.968, 6.586, 2.212], [10.986, 8.363, 9.539], [8.335, 8.564, 4.596], [8.102, 7.229, 2.252], [9.341, 0.317, 3.74], [9.795, 0.926, 9.276], [7.413, 4.977, 6.802], [4.803, 4.293, 10.543], [0.858, 5.739, 5.072], [8.87, 1.405, 0.65], [7.162, 10.925, 2.272], [8.484, 10.275, 10.422], [2.007, 10.188, 6.547], [8.897, 2.956, 7.79], [6.873, 6.275, 4.263], [3.714, 9.065, 7.975], [8.751, 8.941, 7.691], [6.556, 9.24, 9.096], [3.376, 2.585, 0.663], [3.569, 0.574, 10.036], [10.913, 10.894, 11.091], [2.012, 3.147, 3.41], [0.497, 4.099, 1.34], [5.973, 9.654, 0.364], [5.027, 5.278, 5.679], [5.238, 9.456, 2.95], [0.293, 2.854, 8.365], [0.202, 10.339, 2.439], [2.439, 3.695, 9.481], [1.286, 5.315, 7.755], [0.631, 6.368, 10.824], [11.139, 1.762, 2.503], [4.988, 4.67, 3.064], [10.993, 7.226, 6.992], [2.642, 9.005, 3.052], [7.258, 0.165, 7.538], [4.359, 1.98, 4.126], [5.585, 6.416, 9.068], [9.314, 5.403, 8.665], [4.036, 9.153, 5.281], [9.569, 6.376, 4.263], [0.729, 0.468, 4.714], [10.113, 8.027, 0.869], [9.693, 3.41, 10.218], [6.231, 9.41, 6.621], [0.229, 9.013, 4.839], [4.417, 7.105, 3.802]], "Si": [[1.197, 5.556, 1.05], [0.216, 7.974, 11.042], [4.02, 8.662, 3.704], [0.553, 3.261, 2.74], [0.597, 10.325, 5.72], [10.534, 5.178, 4.748], [5.727, 10.453, 1.773], [8.746, 7.156, 0.806], [1.135, 6.442, 6.503], [3.472, 0.924, 0.384], [0.901, 10.48, 0.971], [3.046, 8.912, 6.513], [7.394, 9.727, 7.751], [5.3, 5.792, 4.111], [9.442, 0.388, 10.826], [10.89, 0.433, 3.395], [7.197, 9.28, 10.602], [5.938, 4.266, 6.551], [10.001, 2.5, 8.894], [5.946, 2.001, 4.462], [5.949, 11.125, 6.491], [1.676, 3.676, 8.031], [8.848, 4.498, 7.289], [3.288, 3.919, 10.834], [8.758, 4.721, 10.132], [8.16, 7.123, 3.87], [5.728, 4.877, 9.361]]}}, "run_times": ["melt and quench on the learned potential PET-MAD-S 1.6 (with VASP's single points, to correct its pressure), 6 runs (101 atoms): 3,367 to 7,083 s each on 4 vCPUs (AMD EPYC, Intel Xeon).", "r²SCAN+rVV10 relaxation in VASP, 6 runs (101 atoms): 248 to 867 s each on 16 vCPUs (AMD EPYC, Intel Xeon).", "r²SCAN response to a field in VASP, 4 runs (101 atoms): 742 to 1,487 s each on 16 vCPUs (AMD EPYC, Intel Xeon).", "r²SCAN+rVV10 force constants in VASP, 4 runs (101 atoms): 431 to 743 s each on 16 vCPUs (AMD EPYC, Intel Xeon).", "r²SCAN+rVV10 elastic constants in VASP, 6 runs (101 atoms): 826 to 1,144 s each on 16 vCPUs (AMD EPYC, Intel Xeon).", "HSE06 levels in VASP, 4 runs (101 atoms): 132 to 254 s each on 16 vCPUs (AMD EPYC).", "r²SCAN optical spectrum in VASP, 4 runs (101 atoms): 482 to 607 s each on 16 vCPUs (AMD EPYC)."]}